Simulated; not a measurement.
{"material": "I4₁md TaP(001) on Pnma GeSe(100)", "family": "metals on semiconductors and insulators", "design": {"substrate": "GeSe", "film": "TaP", "fit": 1}, "method": "One abrupt interface between two stoichiometric slabs in vacuum, at 0 K, with the film strained to the substrate. The bulk runs that line the slabs up are on that build too, but HSE06's edges are from an earlier one, and keep the places that they have there against the middle of r²SCAN+rVV10's gap. Indices are on the axes of each space group's standard setting. Each crystal was relaxed beforehand in r²SCAN+rVV10 in VASP. The learned potential PET-MAD ranked its faces and endings, and with D3 chose the arrangement, and but for magnetic metals and some other magnets set the film's thinning and inner displacements and each slab's far face, which DFT holds as they are. On earlier builds of our DFT code (PAW, 480 eV, dipole correction), r²SCAN+rVV10 first relaxed up to 6 Å on each side of the interface, and the same atoms of each slab alone, for up to three pairs of endings. The reported pair is the one that then had the highest work of separation less the cost of its two cuts, which is the potential's less what the bare slabs gain in DFT. The (001) of TaP is cut with its metal outermost. Wherever its bare slab's outer plane isn't yet wholly of P, the method starts that slab again with its outer bilayer slid and turned over, so that each Ta lies over an atom of P in the next bilayer, and each P over one of Ta. The film is then joined to the substrate again. PET-MAD, with D3, tries 48 placings of the two relaxed slabs as rigid bodies, and r²SCAN+rVV10 relaxes the best. That cell ends 0.45 J/m² above the first, so the first is reported. In the reported joined cell, TaP's outer plane is still wholly of Ta. The other bare slab is the search's own, and may not be its lowest. Band edges are those of the unstrained bulk crystals in HSE06, plus any spin–orbit shift, lined up by the atoms' potentials in each slab's middle, and followed to the interface along any field there. The spin–orbit shifts of GeSe are from r²SCAN in VASP.", "check_against_measurements": {"summary": "The barriers were compared with published measurements on 249 pairs, whatever face was measured and with a pair's two barriers related by its measured gap, and were 0.45 eV off for electrons and 0.53 for holes (root mean square), with the largest misses on wide gaps. Their differences between two substrates under one metal beat predicting none, though for electrons only narrowly without the gaps of over 5 eV, but those between two metals on one substrate didn't: they were 0.44 eV off against 0.38, though 70% of those measured at 0.2 eV or more had the right sign. The works were compared with those of 62 pairs, mostly from liquid drops on ceramics or glass and then raised by 28% (the median by which the solid metals' calculated surface energies exceed their liquids' measured surface tensions), and were 0.76 J/m² too high on average, most of all on nitrides, SiC and diamond, and their differences were worse than predicting none (1.04 against 0.54 J/m²). The dipole is unchecked. Where two metals' barriers were calculated to differ by 0.65 eV or more, the measured difference was typically a third of that, so a ranking of metals is the calculation's, and may not hold in real contacts. The 25 electron barriers that were calculated at 0.6 eV or less, with 1.5 eV or more for holes, were 0.5 eV too low on average. About a fifth of the library was added after this comparison: most of its magnets, ordered alloys and semimetals, every crystal of over 24 atoms, and those with Pr, Nd or a noble gas. Eleven electron barriers with those metals, seven of them Cr's, were then 0.77 eV off, or 0.43 without Cr on BN, which was 2.2 eV too low. Three more were stopped unfinished.", "properties": {"electron barrier": {"bar": "missed, with an error in a change of substrate of 0.63 eV, against a bar of 0.40 and 1.31 for predicting no change", "least_change_taken_as_resolved": "0.65 eV"}, "hole barrier": {"bar": "missed, with an error in a change of substrate of 0.80 eV, against a bar of 0.40 and 1.71 for predicting no change", "least_change_taken_as_resolved": "0.8 eV"}}, "failed": {"a barrier's change between two metals on one substrate": "an error of 0.44 eV, against a bar of 0.40 and 0.38 for predicting no change", "work of separation": "an error in a change of 1.04 J/m², against a bar of 0.45 and 0.54 for predicting no change"}}, "known_limit": "Against measurements of liquid metals on crystals with a gap, this method's works of separation did worse than predicting no change. They are those of ideal, clean faces, and can be many times the measured ones, above all on diamond, SiC and nitrides.", "warnings": ["Nothing tests how far the two crystals would react in time, or whether this interface could be grown. Other faces, endings or oxygen contents can give very different values."], "caution": "Some of these results are doubtful; see the notes after them.", "substrate": {"formula": "GeSe", "space_group": "Pnma", "lattice_lengths_A": [10.904, 3.785, 4.571], "face": "(100)", "cells_in_the_ending": 1, "outer_planes_before_relaxing": "GeSe, GeSe at 2.6 Å", "on_the_relaxed_bare_face": "each element's outermost atom lies at a depth of 0.0 Å for Ge and 0.2 Å for Se", "hse06_gap_eV": 1.33, "r2scan_rvv10_gap_without_spin_orbit_coupling_eV": 1.04, "spin_orbit_coupling_included": true, "bare_ionisation_energy_eV": 4.96, "bare_electron_affinity_eV": 3.63}, "film": {"formula": "TaP", "space_group": "I4_1md", "lattice_lengths_A": [3.318, 3.318, 11.35], "face": "(001)", "cells_in_the_ending": 1, "outer_planes_before_relaxing": "Ta, P at 0.9 Å, Ta at 2.8 Å", "on_the_relaxed_bare_face": "each element's outermost atom lies at a depth of 0.0 Å for P and 0.9 Å for Ta", "note": "The lattice lengths are the unstrained crystal's, and the bare levels the strained film's.", "bare_work_function_eV": 4.44}, "fit": "8 cells of TaP(001) on 5 of GeSe(100), with [1-10] along [001], in 86.5 Å² and 180 atoms; the film is strained by +0.9% and −2.6% in the plane and +1.1% along its normal", "values": {"electron_barrier_eV": 0.1, "hole_barrier_eV": 1.24, "work_of_separation_J_per_m2": 0.97, "shortest_distance_across_A": 2.59, "interface_dipole_eV": 0.71}, "standard_errors": {"electron_barrier_eV": 0.2, "hole_barrier_eV": 0.2, "interface_dipole_eV": 0.2}, "definitions": {"electron_barrier_eV": "The substrate's conduction edge less the Fermi level.", "hole_barrier_eV": "The Fermi level less the substrate's valence edge.", "work_of_separation_J_per_m2": "The energy to part the interface into two relaxed slabs, with the film still strained.", "shortest_distance_across_A": "The shortest distance between an atom of the substrate and one of the film.", "interface_dipole_eV": "How far joining raises the film's levels against the substrate's, from where a common vacuum level puts them.", "standard_errors": "Rough allowances for tied endings, a field in a slab, charge in r²SCAN's bands or a semimetal's gap on the k-mesh. They aren't statistical, and leave out the method's own error."}, "search": ["the learned potential PET-MAD, with D3's dispersion, relaxed 32 placings, and has a work of separation of 2.77 J/m² for this one, against its own bare slabs", "GeSe ends, before relaxing and in one cell of its face, in GeSe, GeSe at 2.6 Å", "TaP ends, before relaxing and in one cell of its face, in Ta, P at 0.9 Å, Ta at 2.8 Å"], "other_endings": [], "bonding": "shortest distance across 2.59 Å (Ta–Ge, the film's atom first); contacts within 1.17 times their covalent radii and 0.7 Å of both atoms' shortest: Ta–Ge 16.2 per nm² at 2.59–3.27 Å, Ta–Se 10.4 per nm² at 2.63–2.76 Å", "structure": {"cell_A": [[0.0, 4.571, 0.0], [-18.927, 0.0, 0.0], [0.0, 0.0, 53.76]], "symbols": "Ge Se Se Ge Ge Se Se Ge Ge Se Se Ge Ge Se Se Ge Ge Se Se Ge Ge Se Se Ge Ge Se Se Ge Ge Se Se Ge Ge Se Se Ge Ge Se Se Ge Ge Se Se Ge Ge Se Se Ge Ge Se Se Ge Ge Se Se Ge Ge Se Se Ge Ge Se Se Ge Ge Se Se Ge Ge Se Se Ge Ge Se Se Ge Ge Se Se Ge Ge Se Se Ge Ge Se Se Ge Ge Se Se Ge Ge Se Se Ge Ge Se Se Ge P Ta P Ta P Ta P Ta P Ta P Ta P Ta P Ta P Ta P Ta P Ta P Ta P Ta P Ta P Ta P Ta P Ta P Ta P Ta P Ta P Ta P Ta P Ta P Ta P Ta P Ta P Ta P Ta P Ta P Ta P Ta P Ta P Ta P Ta P Ta P Ta P Ta P Ta P Ta P Ta", "substrate_atoms": 100, "positions_from_the_learned_potential_A": [[-12.31, 2.82, 7.41], [-14.2, 4.54, 7.63], [-12.3, 2.26, 9.89], [-14.2, 0.55, 10.1], [-12.3, 4.04, 12.93], [-14.2, 2.34, 13.2], [-12.3, 0.05, 15.43], [-14.2, 1.75, 15.69], [-12.3, 2.82, 18.38], [-14.2, 4.52, 18.65], [-12.3, 2.23, 20.88], [-14.2, 0.53, 21.15], [-12.3, 4.04, 23.84], [-14.2, 2.34, 24.1], [-12.3, 0.05, 26.33], [-14.2, 1.75, 26.6], [-12.31, 2.98, 28.83], [-14.2, 0.05, 29.49], [-12.31, 2.17, 31.43], [-13.71, 0.17, 31.91], [-8.52, 2.82, 7.41], [-10.41, 4.54, 7.63], [-8.52, 2.26, 9.89], [-10.41, 0.55, 10.1], [-8.52, 4.04, 12.93], [-10.41, 2.34, 13.2], [-8.52, 0.05, 15.43], [-10.41, 1.75, 15.69], [-8.52, 2.82, 18.38], [-10.41, 4.52, 18.65], [-8.52, 2.23, 20.88], [-10.41, 0.53, 21.15], [-8.52, 4.04, 23.84], [-10.41, 2.34, 24.1], [-8.52, 0.05, 26.33], [-10.41, 1.75, 26.6], [-8.45, 3.04, 29.07], [-10.4, 0.04, 29.48], [-8.66, 2.45, 31.9], [-10.91, 0.2, 31.89], [-4.74, 2.82, 7.41], [-6.63, 4.54, 7.63], [-4.73, 2.26, 9.89], [-6.63, 0.55, 10.1], [-4.73, 4.04, 12.93], [-6.62, 2.34, 13.2], [-4.73, 0.05, 15.43], [-6.62, 1.75, 15.69], [-4.73, 2.82, 18.38], [-6.62, 4.52, 18.65], [-4.73, 2.23, 20.88], [-6.62, 0.53, 21.15], [-4.73, 4.04, 23.84], [-6.62, 2.34, 24.1], [-4.73, 0.05, 26.33], [-6.62, 1.75, 26.6], [-4.78, 3.17, 28.99], [-6.66, 0.15, 29.68], [-4.47, 2.54, 31.86], [-7.06, 0.66, 32.23], [-0.95, 2.82, 7.41], [-2.84, 4.54, 7.63], [-0.95, 2.26, 9.89], [-2.84, 0.55, 10.1], [-0.95, 4.04, 12.93], [-2.84, 2.34, 13.2], [-0.95, 0.05, 15.43], [-2.84, 1.75, 15.69], [-0.95, 2.82, 18.38], [-2.84, 4.52, 18.65], [-0.95, 2.23, 20.88], [-2.84, 0.53, 21.15], [-0.95, 4.04, 23.84], [-2.84, 2.34, 24.1], [-0.95, 0.05, 26.33], [-2.84, 1.75, 26.6], [-0.91, 3.24, 28.83], [-2.86, 0.2, 29.39], [-1.19, 2.55, 31.89], [-2.83, 0.73, 31.85], [-16.09, 2.82, 7.41], [-17.98, 4.54, 7.63], [-16.09, 2.26, 9.89], [-17.98, 0.55, 10.1], [-16.09, 4.04, 12.93], [-17.98, 2.34, 13.2], [-16.09, 0.05, 15.43], [-17.98, 1.75, 15.69], [-16.09, 2.82, 18.38], [-17.98, 4.52, 18.65], [-16.09, 2.23, 20.88], [-17.98, 0.53, 21.15], [-16.09, 4.04, 23.84], [-17.98, 2.34, 24.1], [-16.09, 0.05, 26.33], [-17.98, 1.75, 26.6], [-16.18, 3.09, 29.03], [-17.96, 0.18, 29.69], [-15.92, 2.46, 31.93], [-17.56, 0.68, 32.24], [-12.3, 1.23, 46.35], [-12.29, 3.52, 45.4], [-11.11, 0.09, 43.47], [-13.48, 0.09, 42.48], [-12.3, 3.52, 40.6], [-12.3, 1.23, 39.64], [-13.47, 0.08, 37.73], [-11.12, 0.09, 36.77], [-12.29, 1.2, 34.81], [-12.3, 3.47, 33.82], [-17.03, 1.23, 46.35], [-17.02, 3.52, 45.4], [-15.84, 0.09, 43.47], [-18.21, 0.09, 42.48], [-17.03, 3.52, 40.6], [-17.03, 1.23, 39.64], [-18.22, 0.1, 37.75], [-15.83, 0.07, 36.81], [-17.04, 1.22, 34.98], [-17.0, 3.5, 34.07], [-14.66, 3.52, 46.35], [-14.66, 1.23, 45.4], [-13.48, 2.37, 43.47], [-15.84, 2.37, 42.48], [-14.66, 1.23, 40.6], [-14.66, 3.52, 39.64], [-15.83, 2.36, 37.75], [-13.47, 2.35, 36.77], [-14.62, 3.53, 34.89], [-14.74, 1.25, 34.02], [-2.83, 1.23, 46.35], [-2.83, 3.52, 45.4], [-1.65, 0.09, 43.47], [-4.02, 0.09, 42.48], [-2.83, 3.52, 40.6], [-2.83, 1.23, 39.64], [-4.01, 0.1, 37.74], [-1.66, 0.12, 36.79], [-2.83, 1.26, 34.87], [-2.83, 3.57, 33.81], [-0.47, 3.52, 46.35], [-0.46, 1.23, 45.4], [-18.21, 2.37, 43.47], [-1.65, 2.37, 42.48], [-0.47, 1.23, 40.6], [-0.47, 3.52, 39.64], [-1.67, 2.4, 37.74], [-18.23, 2.39, 36.82], [-0.47, 3.57, 34.9], [-0.44, 1.29, 34.05], [-7.56, 1.23, 46.35], [-7.56, 3.52, 45.4], [-6.38, 0.09, 43.47], [-8.75, 0.09, 42.48], [-7.56, 3.52, 40.6], [-7.57, 1.23, 39.64], [-8.76, 0.1, 37.75], [-6.37, 0.08, 36.84], [-7.54, 1.2, 34.98], [-7.6, 3.49, 34.06], [-5.2, 3.52, 46.35], [-5.19, 1.23, 45.4], [-4.01, 2.37, 43.47], [-6.38, 2.37, 42.48], [-5.2, 1.23, 40.6], [-5.2, 3.52, 39.64], [-6.38, 2.38, 37.76], [-4.03, 2.38, 36.78], [-5.21, 3.56, 34.9], [-5.22, 1.28, 34.02], [-9.93, 3.52, 46.35], [-9.93, 1.23, 45.4], [-8.75, 2.37, 43.47], [-11.11, 2.37, 42.48], [-9.93, 1.23, 40.6], [-9.93, 3.52, 39.64], [-11.12, 2.38, 37.74], [-8.76, 2.39, 36.82], [-9.96, 3.51, 34.89], [-9.84, 1.23, 34.0]], "relaxed_positions_A": [[-12.31, 2.82, 7.41], [-14.2, 4.54, 7.63], [-12.3, 2.26, 9.89], [-14.2, 0.55, 10.1], [-12.3, 4.04, 12.93], [-14.2, 2.34, 13.2], [-12.3, 0.05, 15.43], [-14.2, 1.75, 15.69], [-12.3, 2.82, 18.38], [-14.2, 4.52, 18.65], [-12.3, 2.23, 20.88], [-14.2, 0.53, 21.15], [-12.3, 4.04, 23.84], [-14.2, 2.34, 24.1], [-12.3, 0.05, 26.33], [-14.2, 1.75, 26.6], [-12.29, 2.9, 28.89], [-14.17, 0.01, 29.51], [-12.23, 2.15, 31.43], [-13.62, 0.17, 31.9], [-8.52, 2.82, 7.41], [-10.41, 4.54, 7.63], [-8.52, 2.26, 9.89], [-10.41, 0.55, 10.1], [-8.52, 4.04, 12.93], [-10.41, 2.34, 13.2], [-8.52, 0.05, 15.43], [-10.41, 1.75, 15.69], [-8.52, 2.82, 18.38], [-10.41, 4.52, 18.65], [-8.52, 2.23, 20.88], [-10.41, 0.53, 21.15], [-8.52, 4.04, 23.84], [-10.41, 2.34, 24.1], [-8.52, 0.05, 26.33], [-10.41, 1.75, 26.6], [-8.44, 3.01, 29.13], [-10.43, 0.01, 29.41], [-8.86, 2.59, 31.85], [-10.85, 0.08, 31.89], [-4.74, 2.82, 7.41], [-6.63, 4.54, 7.63], [-4.73, 2.26, 9.89], [-6.63, 0.55, 10.1], [-4.73, 4.04, 12.93], [-6.62, 2.34, 13.2], [-4.73, 0.05, 15.43], [-6.62, 1.75, 15.69], [-4.73, 2.82, 18.38], [-6.62, 4.52, 18.65], [-4.73, 2.23, 20.88], [-6.62, 0.53, 21.15], [-4.73, 4.04, 23.84], [-6.62, 2.34, 24.1], [-4.73, 0.05, 26.33], [-6.62, 1.75, 26.6], [-4.83, 3.1, 29.18], [-6.67, 0.15, 29.68], [-4.48, 2.5, 31.86], [-7.25, 0.86, 32.37], [-0.95, 2.82, 7.41], [-2.84, 4.54, 7.63], [-0.95, 2.26, 9.89], [-2.84, 0.55, 10.1], [-0.95, 4.04, 12.93], [-2.84, 2.34, 13.2], [-0.95, 0.05, 15.43], [-2.84, 1.75, 15.69], [-0.95, 2.82, 18.38], [-2.84, 4.52, 18.65], [-0.95, 2.23, 20.88], [-2.84, 0.53, 21.15], [-0.95, 4.04, 23.84], [-2.84, 2.34, 24.1], [-0.95, 0.05, 26.33], [-2.84, 1.75, 26.6], [-0.86, 3.09, 29.18], [-2.83, 0.13, 29.41], [-1.15, 2.53, 31.87], [-2.82, 0.71, 31.83], [-16.09, 2.82, 7.41], [-17.98, 4.54, 7.63], [-16.09, 2.26, 9.89], [-17.98, 0.55, 10.1], [-16.09, 4.04, 12.93], [-17.98, 2.34, 13.2], [-16.09, 0.05, 15.43], [-17.98, 1.75, 15.69], [-16.09, 2.82, 18.38], [-17.98, 4.52, 18.65], [-16.09, 2.23, 20.88], [-17.98, 0.53, 21.15], [-16.09, 4.04, 23.84], [-17.98, 2.34, 24.1], [-16.09, 0.05, 26.33], [-17.98, 1.75, 26.6], [-16.17, 3.02, 29.13], [-17.93, 0.15, 29.7], [-15.85, 2.5, 31.89], [-17.39, 0.77, 32.34], [-12.31, 1.18, 46.4], [-12.31, 3.47, 45.45], [-11.13, 0.04, 43.52], [-13.49, 0.04, 42.53], [-12.31, 3.47, 40.65], [-12.31, 1.19, 39.69], [-13.48, 0.03, 37.78], [-11.13, 0.05, 36.78], [-12.32, 1.15, 34.84], [-12.32, 3.4, 33.84], [-17.04, 1.18, 46.4], [-17.04, 3.47, 45.45], [-15.86, 0.04, 43.52], [-18.22, 0.04, 42.53], [-17.04, 3.47, 40.65], [-17.04, 1.19, 39.69], [-18.23, 0.04, 37.8], [-15.85, 0.02, 36.82], [-17.06, 1.15, 35.0], [-17.05, 3.44, 34.05], [-14.68, 3.47, 46.4], [-14.67, 1.18, 45.45], [-13.49, 2.33, 43.52], [-15.86, 2.33, 42.53], [-14.68, 1.19, 40.65], [-14.68, 3.47, 39.69], [-15.85, 2.32, 37.79], [-13.48, 2.31, 36.78], [-14.65, 3.49, 34.91], [-14.75, 1.22, 34.01], [-2.85, 1.18, 46.4], [-2.84, 3.47, 45.45], [-1.66, 0.04, 43.52], [-4.03, 0.04, 42.53], [-2.85, 3.47, 40.65], [-2.85, 1.19, 39.69], [-4.02, 0.05, 37.79], [-1.67, 0.07, 36.8], [-2.85, 1.21, 34.87], [-2.84, 3.54, 33.79], [-0.48, 3.47, 46.4], [-0.48, 1.18, 45.45], [-18.22, 2.33, 43.52], [-1.66, 2.33, 42.53], [-0.48, 1.19, 40.65], [-0.48, 3.47, 39.69], [-1.68, 2.35, 37.79], [-18.24, 2.33, 36.83], [-0.48, 3.49, 34.94], [-0.45, 1.21, 34.04], [-7.58, 1.18, 46.4], [-7.57, 3.47, 45.45], [-6.39, 0.04, 43.52], [-8.76, 0.04, 42.53], [-7.58, 3.47, 40.65], [-7.58, 1.19, 39.69], [-8.78, 0.05, 37.8], [-6.39, 0.04, 36.87], [-7.56, 1.16, 35.02], [-7.59, 3.45, 34.02], [-5.21, 3.47, 46.4], [-5.21, 1.18, 45.45], [-4.03, 2.33, 43.52], [-6.39, 2.33, 42.53], [-5.21, 1.19, 40.65], [-5.21, 3.47, 39.69], [-6.4, 2.33, 37.8], [-4.04, 2.33, 36.8], [-5.22, 3.53, 34.94], [-5.26, 1.25, 34.03], [-9.94, 3.47, 46.4], [-9.94, 1.18, 45.45], [-8.76, 2.33, 43.52], [-11.13, 2.33, 42.53], [-9.94, 1.19, 40.65], [-9.95, 3.47, 39.69], [-11.14, 2.33, 37.78], [-8.77, 2.34, 36.85], [-9.97, 3.47, 34.91], [-9.83, 1.19, 34.01]], "largest_force_eV_per_A": 0.072}, "notes_on_the_results": {"warnings": ["The Fermi level has reached r²SCAN's own conduction band, whose carriers hold it back, so the barriers are less sure. The edges are read just behind the relaxed atoms.", "TaP has few states at its Fermi level, which its faces, strain or doping can therefore move, and it's calculated without spin–orbit coupling.", "The calculated cell of GeSe differs in shape from its measured one by over 5%, so the fit and the strains may not be the real crystal's.", "Alone, the slab of TaP has rearranged, moving an atom of Ta by 2.0 Å. Its bare levels are that slab's, and the work is measured against it.", "The new slab is one more start, and not a search of the face's reconstructions, and the second joined cell is one more placing. A lower joined cell would have a higher work, and could have another line-up and dipole. The comparison with measurements had each search's own bare slabs and joined cell, so it doesn't test a work that is found this way."]}, "run_times": ["structure search with the learned potential PET-MAD and D3 (180 atoms): 403 s on 16 vCPUs (AMD EPYC).", "r²SCAN+rVV10 potentials and edges of a bulk crystal in our DFT code (8 atoms): 7 s on 16 vCPUs (AMD EPYC).", "HSE06 band edges of a bulk crystal in our DFT code (8 atoms): 10 s on 16 vCPUs (AMD EPYC).", "r²SCAN+rVV10 relaxation of a slab in our DFT code, 3 runs (80 to 180 atoms): 228 to 2,164 s each on 16 vCPUs (AMD EPYC, Intel Xeon).", "r²SCAN+rVV10 single point of a slab in our DFT code (180 atoms): 482 s on 60 vCPUs (Intel Xeon).", "r²SCAN+rVV10 single point of a slab in our DFT code, 2 runs (80 to 100 atoms): 146 to 269 s each on 16 vCPUs (Intel Xeon).", "r²SCAN+rVV10 single point of a slab in our DFT code, 2 runs (180 atoms): 447 to 970 s each on 32 vCPUs (AMD EPYC, Intel Xeon).", "r²SCAN+rVV10 single point of a slab in our DFT code, 3 runs (80 to 100 atoms): 102 to 285 s each on 16 vCPUs (AMD EPYC).", "potentials and band edges of a bulk crystal in our DFT code, in r²SCAN+rVV10 (8 atoms): 7 s on 16 vCPUs (Intel Xeon).", "r²SCAN+rVV10 relaxation of a slab in our DFT code (80 atoms): 331 s on 16 vCPUs (AMD EPYC).", "search of a film's placings with the learned potential PET-MAD and D3 (180 atoms): 113 s on 16 vCPUs (AMD EPYC).", "r²SCAN+rVV10 relaxation of a slab in our DFT code (180 atoms): 738 s on 32 vCPUs (Intel Xeon).", "HSE06 band edges of GeSe, at listed points and over the zone, in our DFT code (8 atoms): 22 s on 16 vCPUs (Intel Xeon)."]}